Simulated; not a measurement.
{"material": "NiSi on AlAs(110)", "family": "semiconductors under one contact", "design": {"semiconductor": "AlAs", "face": "(110)", "contact": "NiSi"}, "name": "NiSi on AlAs(110)", "semiconductor": "AlAs", "semiconductor_face": "(110)", "contact": "NiSi", "contact_structure": "MnP type", "contact_space_group": "Pnma", "spin": "none, so any magnetic order is left out", "terminating_element": null, "segregated_element": null, "method": "Periodic cells of alternating semiconductor and contact, each with two interfaces and its own orientation of the contact, which takes the strain. The learned potential PET-MAD chose each cell's endings and arrangement. Our DFT code then relaxed all but the semiconductor's middle in r²SCAN (PAW, 480 eV). A barrier joins r²SCAN's Fermi level to the bulk's HSE06 band edges through the electrostatic potential in that middle, with spin–orbit coupling in the valence edge. It and the interface energy are means of the cell's two interfaces. The interface energy is against the bulk semiconductor and the strained contact, whose strain energy is the learned potential's, at the chemical potentials given, which are in the middle of any range that is left free, and against the pure element for any added atoms. That with no reservoir has each cell at the potentials that favour it least, of those that the two crystals allow. A relaxation has settled once its forces are under 0.12 eV/Å and the next step promises under 0.03 eV, or once they are under 0.35 eV/Å and two steps have gained under 0.03 eV.", "check_against_measurements": {"summary": "The calculated electron barriers were compared with 84 published values, for cleanly laid metals and a few silicides on 16 semiconductors, and their difference between two semiconductors under one contact was 0.42 eV off (root mean square), or 0.38 eV without two partly finished cases. Diamond, SiC, GaN and ZnO were then set aside, as their barriers had been 0.6 to 1.2 eV off in separate checks of changing the contact, and on the other eleven it was 0.30 eV off, against 0.58 eV for predicting none, with barriers that were 0.16 eV too low on average, and nearly 0.4 eV on ZnS, ZnTe and CdTe. The difference between two contacts on one III–V crystal was worse than predicting none, and so was that between two nitrides or other such compounds on Si or Ge. On Ge, counting a later comparison, six of the seven contacts that were calculated under 0.35 eV measure 0.49 to 0.60. The ordered alloys, InAs, GaSb, AlSb, AlP, BP, BAs, BeTe, CdSe, the polar faces of CdS, compound contacts on any of these but Si and Ge, hole barriers, interface energies and the effect of changing the face are unchecked.", "properties": {"electron barrier": {"bar": "missed, with an error in a change of 0.42 eV, against a bar of 0.40 and 1.50 for predicting no change, once two partly finished cases are counted", "least_change_taken_as_resolved": "0.45 eV"}}, "failed": {"a barrier's change between two contacts on one III–V crystal": "an error in a change of 0.22 eV, against a bar of 0.40 and 0.17 for predicting no change", "a barrier's change between two nitrides or other such compounds on Si or Ge": "an error in a change of 0.36 eV, against a bar of 0.40 and 0.26 for predicting no change"}}, "notes": ["arsenic's chemical potential is against its layers as r²SCAN relaxed them, which lie much further apart than in grey arsenic", "every interface is clean and at 0 K; the search lets the outer 3 to 4 Å of each crystal mix, which for a reactive metal can take up most or all of the contact, as that may be only 11 Å thick", "the search is short and can miss the lowest arrangement, and the barriers have no image lowering or band bending", "the k-mesh is shifted to leave out the zone's centre, so states at a band's very edge aren't sampled; a negative barrier means that the Fermi level lies in the band, and its size is rough", "VASP supplied the band edges' small steps from the k-mesh to the true extrema, and the spin–orbit shift"], "electron_barrier_eV": 0.81, "hole_barrier_eV": 1.18, "hse06_band_gap_eV": 1.99, "interface_energy_J_per_m2": 1.34, "interface_energy_with_no_reservoir_J_per_m2": 1.7, "values_are": "means over the cells", "cells_without_a_result": 0, "barrier_standard_error_eV": 0.09, "barrier_standard_error_is": "from these cells' scatter", "chemical_potentials_against_the_elements_eV": {"Al": -0.63, "As": -0.63, "Ni": -0.48, "Si": -0.48}, "cells": [{"contact_face": "(110)", "contact_strains_percent": [1.9, -1.4], "area_angstrom2": 68.4, "formula": "Al42As42Ni38Si32", "electron_barrier_eV": 0.95, "hole_barrier_eV": 1.04, "interface_energy_J_per_m2": 1.16, "k_mesh": [6, 2, 1], "largest_force_eV_per_angstrom": 0.05, "relaxation_settled": true, "thickest_mixed_layer_angstrom": 0.0, "contact_atoms": 70, "contact_atoms_over_3.6_angstrom_from_the_semiconductors": 40, "structure_from_the_learned_potential": {"lattice_angstrom": [[0.0, 5.676, 0.0], [-12.041, 0.0, 0.0], [3.472, -0.016, 39.92]], "species": ["Ni", "Ni", "Ni", "Ni", "Si", "Si", "Si", "Si", "Ni", "Ni", "Ni", "Ni", "Si", "Si", "Si", "Si", "Ni", "Ni", "Ni", "Ni", "Ni", "Al", "As", "As", "Al", "Al", "As", "Al", "As", "Al", "As", "As", "Al", "As", "As", "Al", "Al", "As", "Al", "Al", "Al", "Al", "As", "As", "As", "Al", "As", "Al", "As", "Al", "As", "Al", "As", "Al", "As", "Al", "As", "Al", "As", "Al", "As", "Al", "As", "Al", "As", "Al", "As", "Al", "As", "Al", "As", "Al", "As", "Al", "As", "Al", "As", "Al", "As", "Al", "As", "Al", "As", "Al", "As", "Al", "As", "As", "As", "As", "Al", "Al", "Al", "Al", "As", "Al", "As", "Al", "As", "As", "Al", "Al", "As", "As", "Al", "Ni", "Ni", "Ni", "Ni", "Ni", "Si", "Si", "Si", "Si", "Ni", "Ni", "Ni", "Ni", "Si", "Si", "Si", "Si", "Ni", "Ni", "Ni", "Ni", "Si", "Si", "Si", "Si", "Ni", "Ni", "Ni", "Ni", "Si", "Si", "Si", "Si", "Ni", "Ni", "Ni", "Ni", "Si", "Si", "Si", "Si", "Ni", "Ni", "Ni", "Ni", "Si", "Si", "Si", "Si"], "cartesian_positions_angstrom": [[-4.43, 5.718, -18.227], [-10.455, 5.605, -18.172], [-7.508, 2.835, -18.108], [-1.475, 2.795, -18.166], [-8.282, 0.643, -17.688], [-2.221, 0.609, -17.716], [-11.885, 1.441, -17.322], [-5.79, 1.57, -17.174], [-6.594, 5.054, -16.922], [-0.555, 4.946, -16.861], [-3.645, 2.189, -16.906], [-9.726, 2.102, -16.696], [-4.305, 4.394, -16.398], [-10.532, 4.195, -16.337], [-8.084, 3.623, -15.953], [-2.023, 3.486, -15.926], [-7.42, 1.533, -15.629], [-9.057, 5.58, -15.597], [-2.615, 5.614, -15.521], [-11.948, 2.754, -15.47], [-5.847, 3.307, -15.335], [-0.142, 5.533, -14.502], [-10.241, 1.484, -14.325], [-1.919, 1.75, -14.247], [-7.196, 5.156, -14.157], [-4.399, 5.202, -14.025], [-5.838, 1.546, -13.829], [-10.039, 2.858, -12.216], [-0.011, 4.326, -12.254], [-1.994, 2.877, -12.04], [-8.006, 4.236, -12.023], [-4.026, 4.209, -11.859], [-6.046, 2.805, -11.772], [-10.045, 1.462, -10.147], [-1.966, 1.424, -10.064], [-12.015, 5.671, -10.142], [-8.072, 5.677, -10.03], [-6.032, 1.342, -9.877], [-3.976, 5.707, -9.948], [-10.054, 2.821, -8.058], [-1.969, 2.84, -8.031], [-6.034, 2.87, -7.977], [-12.026, 4.285, -8.085], [-8.062, 4.254, -8.03], [-3.989, 4.237, -7.999], [0.0, 0.0, -6.021], [-2.007, 1.419, -6.021], [-8.028, 0.0, -6.021], [-10.034, 1.419, -6.021], [-4.014, 0.0, -6.021], [-6.021, 1.419, -6.021], [-10.034, 2.838, -4.014], [0.0, 4.257, -4.014], [-6.021, 2.838, -4.014], [-8.028, 4.257, -4.014], [-2.007, 2.838, -4.014], [-4.014, 4.257, -4.014], [-8.028, 0.0, -2.007], [-10.034, 1.419, -2.007], [-4.014, 0.0, -2.007], [-6.021, 1.419, -2.007], [0.0, 0.0, -2.007], [-2.007, 1.419, -2.007], [-6.021, 2.838, 0.0], [-8.028, 4.257, 0.0], [-2.007, 2.838, 0.0], [-4.014, 4.257, 0.0], [-10.034, 2.838, 0.0], [-12.041, 4.257, 0.0], [-4.014, 0.0, 2.007], [-6.021, 1.419, 2.007], [0.0, 0.0, 2.007], [-2.007, 1.419, 2.007], [-8.028, 0.0, 2.007], [-10.034, 1.419, 2.007], [-2.007, 2.838, 4.014], [-4.014, 4.257, 4.014], [-10.034, 2.838, 4.014], [0.0, 4.257, 4.014], [-6.021, 2.838, 4.014], [-8.028, 4.257, 4.014], [0.0, 0.0, 6.021], [-2.007, 1.419, 6.021], [-8.028, 0.0, 6.021], [-10.034, 1.419, 6.021], [-4.014, 0.0, 6.021], [-6.021, 1.419, 6.021], [-12.026, 4.163, 7.909], [-4.06, 4.259, 8.052], [-8.007, 4.3, 8.111], [-2.05, 2.871, 7.973], [-9.979, 2.836, 8.023], [-6.046, 2.814, 8.09], [-12.006, 5.652, 9.781], [-1.996, 1.356, 9.868], [-4.035, 5.707, 10.033], [-10.039, 1.395, 10.016], [-8.011, 5.688, 10.187], [-6.009, 1.49, 10.227], [-0.163, 4.375, 11.825], [-1.617, 2.374, 12.02], [-10.85, 2.305, 12.154], [-4.105, 4.572, 12.235], [-7.818, 4.332, 12.313], [-5.897, 2.68, 12.494], [-0.15, 0.454, 13.338], [-6.094, 5.573, 13.468], [-3.399, 2.76, 13.511], [-8.971, 2.73, 13.585], [-10.612, 4.358, 13.617], [-3.978, 0.627, 13.92], [-9.954, 0.776, 13.95], [-7.506, 1.343, 14.334], [-1.7, 1.548, 14.387], [-8.313, 4.929, 14.698], [-2.35, 5.015, 14.905], [-5.443, 2.092, 14.856], [-11.449, 2.206, 14.914], [-0.206, 4.397, 15.166], [-6.155, 4.263, 15.321], [-3.776, 3.43, 15.71], [-9.757, 3.463, 15.679], [-4.519, 5.618, 16.163], [-10.529, 5.662, 16.101], [-7.582, 2.752, 16.173], [-1.566, 2.866, 16.222], [-8.309, 0.531, 16.655], [-2.313, 0.65, 16.732], [-5.901, 1.476, 17.09], [-11.926, 1.514, 17.048], [-6.612, 4.947, 17.577], [-0.619, 4.996, 17.505], [-3.695, 2.154, 17.644], [-9.698, 2.127, 17.545], [-4.429, 4.336, 18.102], [-10.442, 4.353, 18.012], [-8.019, 3.417, 18.429], [-1.997, 3.468, 18.483], [-8.746, 5.62, 18.914], [-2.744, 5.657, 18.968], [-5.818, 2.78, 19.004], [-11.819, 2.819, 18.948], [-6.548, 0.577, 19.489], [-0.527, 0.629, 19.429], [-4.126, 1.512, 19.901], [-10.138, 1.499, 19.815], [-4.866, 4.963, 20.374], [-10.869, 4.992, 20.274], [-1.905, 2.156, 20.405], [-7.952, 2.108, 20.34], [-2.64, 4.348, 20.865], [-8.665, 4.313, 20.826], [-6.258, 3.366, 21.264], [-0.211, 3.483, 21.182]]}, "structure_relaxed_in_r2scan": {"lattice_angstrom": [[0.0, 5.676, 0.0], [-12.041, 0.0, 0.0], [3.546, -0.01, 39.941]], "species": ["Ni", "Ni", "Ni", "Ni", "Si", "Si", "Si", "Si", "Ni", "Ni", "Ni", "Ni", "Si", "Si", "Si", "Si", "Ni", "Ni", "Ni", "Ni", "Ni", "Al", "As", "As", "Al", "Al", "As", "Al", "As", "Al", "As", "As", "Al", "As", "As", "Al", "Al", "As", "Al", "Al", "Al", "Al", "As", "As", "As", "Al", "As", "Al", "As", "Al", "As", "Al", "As", "Al", "As", "Al", "As", "Al", "As", "Al", "As", "Al", "As", "Al", "As", "Al", "As", "Al", "As", "Al", "As", "Al", "As", "Al", "As", "Al", "As", "Al", "As", "Al", "As", "Al", "As", "Al", "As", "Al", "As", "As", "As", "As", "Al", "Al", "Al", "Al", "As", "Al", "As", "Al", "As", "As", "Al", "Al", "As", "As", "Al", "Ni", "Ni", "Ni", "Ni", "Ni", "Si", "Si", "Si", "Si", "Ni", "Ni", "Ni", "Ni", "Si", "Si", "Si", "Si", "Ni", "Ni", "Ni", "Ni", "Si", "Si", "Si", "Si", "Ni", "Ni", "Ni", "Ni", "Si", "Si", "Si", "Si", "Ni", "Ni", "Ni", "Ni", "Si", "Si", "Si", "Si", "Ni", "Ni", "Ni", "Ni", "Si", "Si", "Si", "Si"], "cartesian_positions_angstrom": [[-4.431, 5.703, -18.192], [-10.468, 5.592, -18.177], [-7.517, 2.822, -18.104], [-1.486, 2.8, -18.171], [-8.28, 0.617, -17.701], [-2.206, 0.592, -17.744], [-11.868, 1.461, -17.336], [-5.783, 1.592, -17.161], [-6.582, 5.068, -16.903], [-0.541, 4.961, -16.85], [-3.623, 2.185, -16.894], [-9.71, 2.097, -16.706], [-4.319, 4.35, -16.385], [-10.528, 4.18, -16.337], [-8.078, 3.632, -15.955], [-2.0, 3.493, -15.93], [-7.424, 1.546, -15.62], [-9.048, 5.574, -15.64], [-2.644, 5.61, -15.568], [-11.94, 2.732, -15.462], [-5.873, 3.328, -15.284], [-0.138, 5.572, -14.5], [-10.179, 1.473, -14.331], [-1.938, 1.749, -14.274], [-7.25, 5.172, -14.134], [-4.416, 5.195, -14.034], [-5.848, 1.533, -13.811], [-10.033, 2.858, -12.224], [-0.008, 4.327, -12.252], [-1.996, 2.881, -12.054], [-8.009, 4.238, -11.994], [-4.032, 4.209, -11.855], [-6.049, 2.816, -11.773], [-10.048, 1.46, -10.145], [-1.967, 1.428, -10.068], [-12.019, 5.665, -10.147], [-8.066, 5.683, -10.02], [-6.028, 1.349, -9.872], [-3.977, 5.706, -9.95], [-10.055, 2.818, -8.064], [-1.969, 2.836, -8.038], [-6.032, 2.871, -7.978], [-12.027, 4.285, -8.078], [-8.062, 4.254, -8.021], [-3.988, 4.239, -7.994], [0.0, 0.0, -6.021], [-2.007, 1.419, -6.021], [-8.028, 0.0, -6.021], [-10.034, 1.419, -6.021], [-4.014, 0.0, -6.021], [-6.021, 1.419, -6.021], [-10.034, 2.838, -4.014], [0.0, 4.257, -4.014], [-6.021, 2.838, -4.014], [-8.028, 4.257, -4.014], [-2.007, 2.838, -4.014], [-4.014, 4.257, -4.014], [-8.028, 0.0, -2.007], [-10.034, 1.419, -2.007], [-4.014, 0.0, -2.007], [-6.021, 1.419, -2.007], [0.0, 0.0, -2.007], [-2.007, 1.419, -2.007], [-6.021, 2.838, 0.0], [-8.028, 4.257, 0.0], [-2.007, 2.838, 0.0], [-4.014, 4.257, 0.0], [-10.034, 2.838, 0.0], [-12.041, 4.257, 0.0], [-4.014, 0.0, 2.007], [-6.021, 1.419, 2.007], [0.0, 0.0, 2.007], [-2.007, 1.419, 2.007], [-8.028, 0.0, 2.007], [-10.034, 1.419, 2.007], [-2.007, 2.838, 4.014], [-4.014, 4.257, 4.014], [-10.034, 2.838, 4.014], [0.0, 4.257, 4.014], [-6.021, 2.838, 4.014], [-8.028, 4.257, 4.014], [0.0, 0.0, 6.021], [-2.007, 1.419, 6.021], [-8.028, 0.0, 6.021], [-10.034, 1.419, 6.021], [-4.014, 0.0, 6.021], [-6.021, 1.419, 6.021], [-12.031, 4.168, 7.905], [-4.059, 4.265, 8.051], [-8.005, 4.302, 8.107], [-2.051, 2.872, 7.975], [-9.982, 2.842, 8.018], [-6.044, 2.81, 8.097], [-12.007, 5.66, 9.782], [-1.994, 1.359, 9.86], [-4.036, 5.71, 10.045], [-10.04, 1.395, 9.987], [-8.019, 5.684, 10.2], [-6.014, 1.49, 10.222], [-0.165, 4.361, 11.808], [-1.6, 2.352, 12.031], [-10.802, 2.326, 12.127], [-4.092, 4.573, 12.261], [-7.881, 4.309, 12.317], [-5.892, 2.718, 12.484], [-0.142, 0.479, 13.282], [-6.12, 5.56, 13.452], [-3.378, 2.76, 13.557], [-9.003, 2.728, 13.628], [-10.63, 4.375, 13.612], [-4.019, 0.641, 13.918], [-9.979, 0.787, 13.948], [-7.53, 1.33, 14.329], [-1.702, 1.5, 14.376], [-8.35, 4.925, 14.697], [-2.396, 5.013, 14.887], [-5.478, 2.111, 14.839], [-11.48, 2.219, 14.896], [-0.236, 4.416, 15.15], [-6.194, 4.285, 15.324], [-3.818, 3.422, 15.732], [-9.783, 3.447, 15.688], [-4.541, 5.629, 16.16], [-10.552, 5.652, 16.093], [-7.598, 2.746, 16.165], [-1.596, 2.855, 16.18], [-8.317, 0.507, 16.659], [-2.329, 0.627, 16.727], [-5.901, 1.509, 17.09], [-11.923, 1.537, 17.039], [-6.602, 4.955, 17.594], [-0.617, 4.99, 17.5], [-3.682, 2.15, 17.665], [-9.675, 2.123, 17.581], [-4.416, 4.339, 18.092], [-10.433, 4.353, 18.008], [-8.002, 3.417, 18.429], [-1.975, 3.45, 18.485], [-8.736, 5.618, 18.905], [-2.731, 5.65, 18.97], [-5.799, 2.778, 19.021], [-11.804, 2.812, 18.956], [-6.533, 0.578, 19.497], [-0.519, 0.611, 19.442], [-4.102, 1.516, 19.918], [-10.118, 1.503, 19.835], [-4.858, 4.96, 20.344], [-10.85, 4.988, 20.26], [-1.874, 2.153, 20.426], [-7.931, 2.119, 20.332], [-2.608, 4.378, 20.89], [-8.629, 4.351, 20.838], [-6.211, 3.342, 21.269], [-0.158, 3.462, 21.202]]}}, {"contact_face": "(100)", "contact_strains_percent": [1.9, -4.1], "area_angstrom2": 91.1, "formula": "Al54As52Ni60Si50", "electron_barrier_eV": 0.6, "hole_barrier_eV": 1.39, "interface_energy_J_per_m2": 1.38, "k_mesh": [6, 2, 1], "largest_force_eV_per_angstrom": 0.042, "relaxation_settled": true, "thickest_mixed_layer_angstrom": 0.0, "contact_atoms": 110, "contact_atoms_over_3.6_angstrom_from_the_semiconductors": 70, "structure_from_the_learned_potential": {"lattice_angstrom": [[0.0, 5.676, 0.0], [-16.055, 0.0, 0.0], [4.006, 2.831, 40.315]], "species": ["Ni", "Ni", "Ni", "Ni", "Ni", "Ni", "Ni", "Ni", "Ni", "Ni", "Si", "Si", "Si", "Si", "Si", "Si", "Si", "Si", "Si", "Si", "Ni", "Ni", "Ni", "Ni", "Ni", "Ni", "Ni", "Ni", "Ni", "Ni", "Al", "Al", "Al", "Al", "Al", "As", "As", "As", "As", "As", "As", "As", "As", "Al", "Al", "Al", "Al", "Al", "Al", "Al", "Al", "As", "As", "As", "As", "Al", "As", "Al", "As", "Al", "As", "Al", "As", "Al", "As", "Al", "As", "Al", "As", "Al", "As", "Al", "As", "Al", "As", "Al", "As", "Al", "As", "Al", "As", "Al", "As", "Al", "As", "Al", "As", "Al", "As", "Al", "As", "Al", "As", "Al", "As", "Al", "As", "Al", "As", "Al", "As", "Al", "As", "Al", "As", "Al", "As", "Al", "As", "Al", "As", "As", "As", "As", "As", "Al", "Al", "Al", "Al", "Al", "Al", "Al", "Al", "As", "As", "As", "As", "As", "As", "As", "As", "Al", "Al", "Al", "Al", "Al", "Ni", "Ni", "Ni", "Ni", "Ni", "Ni", "Ni", "Ni", "Ni", "Ni", "Si", "Si", "Si", "Si", "Si", "Si", "Si", "Si", "Si", "Si", "Ni", "Ni", "Ni", "Ni", "Ni", "Ni", "Ni", "Ni", "Ni", "Ni", "Si", "Si", "Si", "Si", "Si", "Si", "Si", "Si", "Si", "Si", "Ni", "Ni", "Ni", "Ni", "Ni", "Ni", "Ni", "Ni", "Ni", "Ni", "Si", "Si", "Si", "Si", "Si", "Si", "Si", "Si", "Si", "Si", "Ni", "Ni", "Ni", "Ni", "Ni", "Ni", "Ni", "Ni", "Ni", "Ni", "Si", "Si", "Si", "Si", "Si", "Si", "Si", "Si", "Si", "Si"], "cartesian_positions_angstrom": [[-14.905, 2.628, -16.324], [-5.154, 2.627, -16.322], [-2.001, 2.612, -16.334], [-8.423, 2.601, -16.222], [-11.638, 2.601, -16.221], [-6.796, 0.461, -16.213], [-13.263, 0.461, -16.212], [-3.573, 0.484, -16.245], [-0.43, 0.485, -16.246], [-10.03, 0.439, -16.115], [-6.763, 3.932, -15.364], [-13.299, 3.932, -15.361], [-0.456, 3.963, -15.38], [-3.549, 3.96, -15.377], [-10.03, 3.9, -15.235], [-14.87, 1.197, -14.563], [-5.186, 1.194, -14.561], [-2.0, 1.198, -14.537], [-8.371, 1.097, -14.468], [-11.688, 1.098, -14.466], [-14.889, 3.355, -13.776], [-5.177, 3.356, -13.778], [-3.643, 5.501, -13.76], [-0.355, 5.502, -13.762], [-6.691, 5.451, -13.701], [-13.368, 5.451, -13.699], [-8.279, 3.259, -13.672], [-11.778, 3.259, -13.673], [-1.996, 3.494, -13.61], [-10.032, 5.424, -13.566], [-10.028, 2.041, -12.511], [-13.409, 1.94, -12.48], [-6.653, 1.936, -12.479], [-3.421, 1.816, -12.472], [-0.583, 1.815, -12.468], [-11.819, 4.873, -12.116], [-8.24, 4.877, -12.118], [-3.956, 4.146, -11.978], [-0.05, 4.149, -11.978], [-1.999, 1.337, -10.191], [-6.025, 1.428, -10.092], [-14.032, 1.429, -10.093], [-10.028, 1.574, -10.03], [-4.048, 5.59, -9.99], [-16.009, 5.589, -9.986], [-8.077, 5.781, -9.858], [-11.981, 5.782, -9.859], [-2.004, 2.774, -8.098], [-6.014, 2.824, -8.044], [-14.049, 2.823, -8.043], [-10.032, 2.886, -7.986], [-3.999, 4.206, -8.003], [-0.008, 4.205, -8.001], [-8.014, 4.241, -7.998], [-12.05, 4.242, -7.999], [-12.041, 0.0, -6.021], [-14.048, 1.419, -6.021], [-8.028, 0.0, -6.021], [-10.034, 1.419, -6.021], [-4.014, 0.0, -6.021], [-6.021, 1.419, -6.021], [0.0, 0.0, -6.021], [-2.007, 1.419, -6.021], [-10.034, 2.838, -4.014], [-12.041, 4.257, -4.014], [-6.021, 2.838, -4.014], [-8.028, 4.257, -4.014], [-2.007, 2.838, -4.014], [-4.014, 4.257, -4.014], [-14.048, 2.838, -4.014], [0.0, 4.257, -4.014], [-8.028, 0.0, -2.007], [-10.034, 1.419, -2.007], [-4.014, 0.0, -2.007], [-6.021, 1.419, -2.007], [0.0, 0.0, -2.007], [-2.007, 1.419, -2.007], [-12.041, 0.0, -2.007], [-14.048, 1.419, -2.007], [-6.021, 2.838, 0.0], [-8.028, 4.257, 0.0], [-2.007, 2.838, 0.0], [-4.014, 4.257, 0.0], [-14.048, 2.838, 0.0], [0.0, 4.257, 0.0], [-10.034, 2.838, 0.0], [-12.041, 4.257, 0.0], [-4.014, 0.0, 2.007], [-6.021, 1.419, 2.007], [0.0, 0.0, 2.007], [-2.007, 1.419, 2.007], [-12.041, 0.0, 2.007], [-14.048, 1.419, 2.007], [-8.028, 0.0, 2.007], [-10.034, 1.419, 2.007], [-2.007, 2.838, 4.014], [-4.014, 4.257, 4.014], [-14.048, 2.838, 4.014], [0.0, 4.257, 4.014], [-10.034, 2.838, 4.014], [-12.041, 4.257, 4.014], [-6.021, 2.838, 4.014], [-8.028, 4.257, 4.014], [0.0, 0.0, 6.021], [-2.007, 1.419, 6.021], [-12.041, 0.0, 6.021], [-14.048, 1.419, 6.021], [-8.028, 0.0, 6.021], [-10.034, 1.419, 6.021], [-4.014, 0.0, 6.021], [-6.021, 1.419, 6.021], [-0.014, 4.24, 7.996], [-12.032, 4.24, 7.997], [-8.018, 4.205, 8.001], [-4.028, 4.206, 8.001], [-14.051, 2.885, 7.986], [-2.014, 2.823, 8.044], [-10.033, 2.822, 8.044], [-6.023, 2.774, 8.097], [-16.002, 5.781, 9.855], [-12.098, 5.781, 9.857], [-8.07, 5.591, 9.984], [-3.974, 5.592, 9.984], [-14.049, 1.572, 10.029], [-10.048, 1.428, 10.095], [-1.996, 1.429, 10.094], [-6.023, 1.336, 10.193], [-4.074, 4.15, 11.977], [-7.974, 4.15, 11.977], [-15.844, 4.869, 12.111], [-12.262, 4.87, 12.113], [-7.44, 1.814, 12.472], [-4.602, 1.814, 12.473], [-10.673, 1.94, 12.484], [-1.37, 1.937, 12.482], [-14.052, 2.034, 12.509], [-14.053, 5.42, 13.563], [-6.022, 3.496, 13.604], [-12.308, 3.257, 13.668], [-15.797, 3.257, 13.668], [-10.713, 5.447, 13.698], [-1.332, 5.447, 13.699], [-4.384, 5.5, 13.764], [-7.66, 5.5, 13.764], [-2.859, 3.354, 13.773], [-9.186, 3.354, 13.774], [-12.392, 1.094, 14.461], [-15.709, 1.095, 14.464], [-6.022, 1.201, 14.539], [-9.206, 1.193, 14.556], [-2.839, 1.194, 14.559], [-14.053, 3.894, 15.232], [-4.48, 3.956, 15.38], [-7.567, 3.956, 15.38], [-10.783, 3.923, 15.356], [-1.267, 3.924, 15.358], [-14.05, 0.434, 16.112], [-4.451, 0.479, 16.246], [-7.594, 0.48, 16.245], [-10.816, 0.454, 16.208], [-1.231, 0.455, 16.21], [-12.445, 2.596, 16.217], [-15.66, 2.596, 16.218], [-6.023, 2.607, 16.338], [-9.176, 2.622, 16.319], [-2.873, 2.622, 16.321], [-15.654, 4.798, 17.139], [-2.839, 4.822, 17.222], [-6.023, 4.807, 17.258], [-9.208, 4.823, 17.22], [-12.448, 4.797, 17.138], [-14.051, 1.945, 17.834], [-1.214, 1.97, 17.887], [-4.431, 1.954, 17.966], [-7.617, 1.954, 17.965], [-10.834, 1.97, 17.885], [-14.05, 5.45, 18.764], [-1.207, 5.456, 18.809], [-4.424, 5.452, 18.87], [-7.623, 5.452, 18.868], [-10.84, 5.456, 18.808], [-15.647, 3.291, 18.837], [-2.82, 3.293, 18.903], [-6.024, 3.293, 18.943], [-9.228, 3.294, 18.901], [-12.455, 3.291, 18.836], [-15.652, 1.111, 19.752], [-2.809, 1.107, 19.82], [-6.024, 1.111, 19.85], [-9.237, 1.108, 19.818], [-12.449, 1.112, 19.751], [-14.052, 3.949, 20.463], [-1.208, 3.944, 20.497], [-4.422, 3.947, 20.563], [-7.627, 3.948, 20.562], [-10.84, 3.944, 20.496], [-14.05, 0.455, 21.371], [-1.196, 0.455, 21.411], [-4.427, 0.451, 21.476], [-7.619, 0.452, 21.475], [-10.848, 0.455, 21.411], [-15.649, 2.613, 21.446], [-2.811, 2.617, 21.505], [-6.025, 2.611, 21.548], [-9.237, 2.617, 21.504], [-12.454, 2.613, 21.445], [-15.642, 4.791, 22.352], [-2.805, 4.808, 22.427], [-6.024, 4.782, 22.48], [-9.241, 4.808, 22.427], [-12.46, 4.791, 22.351], [-14.051, 1.966, 23.061], [-1.178, 1.983, 23.094], [-4.421, 1.958, 23.174], [-7.627, 1.957, 23.174], [-10.867, 1.984, 23.093]]}, "structure_relaxed_in_r2scan": {"lattice_angstrom": [[0.0, 5.676, 0.0], [-16.055, 0.0, 0.0], [4.006, 2.81, 40.348]], "species": ["Ni", "Ni", "Ni", "Ni", "Ni", "Ni", "Ni", "Ni", "Ni", "Ni", "Si", "Si", "Si", "Si", "Si", "Si", "Si", "Si", "Si", "Si", "Ni", "Ni", "Ni", "Ni", "Ni", "Ni", "Ni", "Ni", "Ni", "Ni", "Al", "Al", "Al", "Al", "Al", "As", "As", "As", "As", "As", "As", "As", "As", "Al", "Al", "Al", "Al", "Al", "Al", "Al", "Al", "As", "As", "As", "As", "Al", "As", "Al", "As", "Al", "As", "Al", "As", "Al", "As", "Al", "As", "Al", "As", "Al", "As", "Al", "As", "Al", "As", "Al", "As", "Al", "As", "Al", "As", "Al", "As", "Al", "As", "Al", "As", "Al", "As", "Al", "As", "Al", "As", "Al", "As", "Al", "As", "Al", "As", "Al", "As", "Al", "As", "Al", "As", "Al", "As", "Al", "As", "Al", "As", "As", "As", "As", "As", "Al", "Al", "Al", "Al", "Al", "Al", "Al", "Al", "As", "As", "As", "As", "As", "As", "As", "As", "Al", "Al", "Al", "Al", "Al", "Ni", "Ni", "Ni", "Ni", "Ni", "Ni", "Ni", "Ni", "Ni", "Ni", "Si", "Si", "Si", "Si", "Si", "Si", "Si", "Si", "Si", "Si", "Ni", "Ni", "Ni", "Ni", "Ni", "Ni", "Ni", "Ni", "Ni", "Ni", "Si", "Si", "Si", "Si", "Si", "Si", "Si", "Si", "Si", "Si", "Ni", "Ni", "Ni", "Ni", "Ni", "Ni", "Ni", "Ni", "Ni", "Ni", "Si", "Si", "Si", "Si", "Si", "Si", "Si", "Si", "Si", "Si", "Ni", "Ni", "Ni", "Ni", "Ni", "Ni", "Ni", "Ni", "Ni", "Ni", "Si", "Si", "Si", "Si", "Si", "Si", "Si", "Si", "Si", "Si"], "cartesian_positions_angstrom": [[-14.927, 2.655, -16.335], [-5.134, 2.655, -16.335], [-2.003, 2.627, -16.318], [-8.45, 2.617, -16.224], [-11.611, 2.617, -16.224], [-6.816, 0.493, -16.222], [-13.244, 0.494, -16.222], [-3.545, 0.515, -16.25], [-0.461, 0.515, -16.25], [-10.031, 0.467, -16.126], [-6.769, 3.956, -15.384], [-13.293, 3.956, -15.384], [-0.465, 3.986, -15.336], [-3.541, 3.986, -15.336], [-10.031, 3.934, -15.234], [-14.855, 1.23, -14.58], [-5.206, 1.229, -14.58], [-2.003, 1.214, -14.496], [-8.391, 1.113, -14.454], [-11.67, 1.113, -14.453], [-14.847, 3.381, -13.776], [-5.214, 3.38, -13.776], [-3.681, 5.55, -13.76], [-0.325, 5.55, -13.76], [-6.712, 5.482, -13.721], [-13.35, 5.483, -13.721], [-8.258, 3.268, -13.703], [-11.803, 3.268, -13.703], [-2.003, 3.506, -13.586], [-10.031, 5.44, -13.559], [-10.031, 2.089, -12.534], [-13.402, 1.946, -12.497], [-6.66, 1.945, -12.498], [-3.454, 1.839, -12.462], [-0.55, 1.84, -12.463], [-11.834, 4.843, -12.128], [-8.228, 4.843, -12.128], [-3.935, 4.182, -11.994], [-0.072, 4.182, -11.994], [-2.005, 1.316, -10.148], [-6.034, 1.405, -10.1], [-14.031, 1.405, -10.1], [-10.032, 1.548, -10.037], [-4.042, 5.574, -9.982], [-16.022, 5.574, -9.982], [-8.081, 5.746, -9.863], [-11.983, 5.746, -9.863], [-2.006, 2.773, -8.1], [-6.012, 2.811, -8.062], [-14.054, 2.811, -8.062], [-10.033, 2.87, -8.006], [-4.006, 4.201, -7.983], [-0.005, 4.201, -7.983], [-8.015, 4.228, -7.981], [-12.051, 4.228, -7.981], [-12.041, 0.0, -6.021], [-14.048, 1.419, -6.021], [-8.028, 0.0, -6.021], [-10.034, 1.419, -6.021], [-4.014, 0.0, -6.021], [-6.021, 1.419, -6.021], [0.0, 0.0, -6.021], [-2.007, 1.419, -6.021], [-10.034, 2.838, -4.014], [-12.041, 4.257, -4.014], [-6.021, 2.838, -4.014], [-8.028, 4.257, -4.014], [-2.007, 2.838, -4.014], [-4.014, 4.257, -4.014], [-14.048, 2.838, -4.014], [0.0, 4.257, -4.014], [-8.028, 0.0, -2.007], [-10.034, 1.419, -2.007], [-4.014, 0.0, -2.007], [-6.021, 1.419, -2.007], [0.0, 0.0, -2.007], [-2.007, 1.419, -2.007], [-12.041, 0.0, -2.007], [-14.048, 1.419, -2.007], [-6.021, 2.838, 0.0], [-8.028, 4.257, 0.0], [-2.007, 2.838, 0.0], [-4.014, 4.257, 0.0], [-14.048, 2.838, 0.0], [0.0, 4.257, 0.0], [-10.034, 2.838, 0.0], [-12.041, 4.257, 0.0], [-4.014, 0.0, 2.007], [-6.021, 1.419, 2.007], [0.0, 0.0, 2.007], [-2.007, 1.419, 2.007], [-12.041, 0.0, 2.007], [-14.048, 1.419, 2.007], [-8.028, 0.0, 2.007], [-10.034, 1.419, 2.007], [-2.007, 2.838, 4.014], [-4.014, 4.257, 4.014], [-14.048, 2.838, 4.014], [0.0, 4.257, 4.014], [-10.034, 2.838, 4.014], [-12.041, 4.257, 4.014], [-6.021, 2.838, 4.014], [-8.028, 4.257, 4.014], [0.0, 0.0, 6.021], [-2.007, 1.419, 6.021], [-12.041, 0.0, 6.021], [-14.048, 1.419, 6.021], [-8.028, 0.0, 6.021], [-10.034, 1.419, 6.021], [-4.014, 0.0, 6.021], [-6.021, 1.419, 6.021], [-0.013, 4.226, 7.978], [-12.032, 4.226, 7.979], [-8.023, 4.199, 7.981], [-4.022, 4.199, 7.981], [-14.05, 2.869, 8.005], [-2.016, 2.81, 8.06], [-10.029, 2.81, 8.06], [-6.022, 2.771, 8.1], [-16.002, 5.743, 9.859], [-12.1, 5.743, 9.859], [-8.063, 5.57, 9.979], [-3.984, 5.571, 9.98], [-14.051, 1.543, 10.032], [-10.053, 1.401, 10.096], [-1.994, 1.401, 10.096], [-6.024, 1.31, 10.146], [-4.092, 4.173, 11.988], [-7.958, 4.173, 11.987], [-15.856, 4.833, 12.121], [-12.249, 4.833, 12.121], [-7.474, 1.829, 12.458], [-4.572, 1.83, 12.46], [-10.68, 1.936, 12.493], [-1.369, 1.936, 12.492], [-14.052, 2.075, 12.527], [-14.052, 5.425, 13.552], [-6.025, 3.494, 13.579], [-12.281, 3.255, 13.692], [-15.823, 3.255, 13.692], [-10.728, 5.467, 13.711], [-1.32, 5.468, 13.712], [-4.35, 5.536, 13.756], [-7.698, 5.536, 13.755], [-2.819, 3.366, 13.77], [-9.229, 3.365, 13.77], [-12.411, 1.097, 14.442], [-15.693, 1.097, 14.442], [-6.024, 1.202, 14.492], [-9.226, 1.214, 14.572], [-2.824, 1.214, 14.572], [-14.052, 3.917, 15.224], [-4.49, 3.969, 15.33], [-7.559, 3.969, 15.331], [-10.789, 3.939, 15.373], [-1.26, 3.939, 15.373], [-14.052, 0.448, 16.113], [-4.482, 0.496, 16.244], [-7.567, 0.496, 16.244], [-10.838, 0.474, 16.21], [-1.212, 0.474, 16.211], [-12.471, 2.599, 16.212], [-15.634, 2.599, 16.213], [-6.024, 2.608, 16.317], [-9.156, 2.637, 16.326], [-2.894, 2.637, 16.326], [-15.644, 4.811, 17.159], [-2.84, 4.847, 17.213], [-6.025, 4.796, 17.257], [-9.209, 4.847, 17.212], [-12.461, 4.81, 17.158], [-14.052, 1.972, 17.844], [-1.21, 1.996, 17.876], [-4.446, 1.979, 17.961], [-7.604, 1.979, 17.96], [-10.84, 1.996, 17.875], [-14.052, 5.464, 18.794], [-1.218, 5.469, 18.823], [-4.414, 5.462, 18.865], [-7.636, 5.462, 18.865], [-10.831, 5.469, 18.822], [-15.661, 3.309, 18.867], [-2.822, 3.309, 18.91], [-6.025, 3.31, 18.971], [-9.228, 3.309, 18.909], [-12.444, 3.309, 18.867], [-15.661, 1.122, 19.756], [-2.807, 1.118, 19.822], [-6.025, 1.108, 19.855], [-9.243, 1.119, 19.822], [-12.444, 1.122, 19.755], [-14.052, 3.946, 20.481], [-1.212, 3.956, 20.515], [-4.414, 3.958, 20.58], [-7.636, 3.958, 20.579], [-10.838, 3.956, 20.514], [-14.052, 0.47, 21.366], [-1.196, 0.467, 21.427], [-4.415, 0.468, 21.468], [-7.635, 0.468, 21.467], [-10.853, 0.467, 21.427], [-15.66, 2.622, 21.473], [-2.801, 2.629, 21.514], [-6.025, 2.623, 21.542], [-9.249, 2.629, 21.514], [-12.444, 2.622, 21.473], [-15.628, 4.812, 22.38], [-2.812, 4.83, 22.461], [-6.025, 4.806, 22.49], [-9.238, 4.83, 22.461], [-12.476, 4.812, 22.38], [-14.052, 1.949, 23.085], [-1.18, 2.002, 23.126], [-4.434, 1.965, 23.177], [-7.617, 1.965, 23.176], [-10.869, 2.002, 23.126]]}}, {"contact_face": "(001)", "contact_strains_percent": [3.8, -3.7], "area_angstrom2": 68.4, "formula": "Al40As39Ni48Si40", "electron_barrier_eV": 0.96, "hole_barrier_eV": 1.03, "interface_energy_J_per_m2": 1.32, "k_mesh": [4, 4, 1], "largest_force_eV_per_angstrom": 0.103, "relaxation_settled": true, "thickest_mixed_layer_angstrom": 0.0, "contact_atoms": 88, "contact_atoms_over_3.6_angstrom_from_the_semiconductors": 56, "structure_from_the_learned_potential": {"lattice_angstrom": [[4.014, 5.676, 0.0], [-8.028, 5.676, 0.0], [-4.764, 0.681, 41.219]], "species": ["Ni", "Ni", "Ni", "Ni", "Si", "Si", "Si", "Si", "Si", "Si", "Si", "Si", "Ni", "Ni", "Ni", "Ni", "Ni", "Ni", "Ni", "Ni", "Al", "Al", "As", "Al", "Al", "As", "As", "As", "As", "Al", "As", "Al", "Al", "Al", "Al", "Al", "As", "As", "As", "Al", "As", "Al", "As", "Al", "As", "Al", "As", "Al", "As", "Al", "As", "Al", "As", "Al", "As", "Al", "As", "Al", "As", "Al", "As", "Al", "As", "Al", "As", "Al", "As", "Al", "As", "Al", "As", "Al", "As", "Al", "As", "Al", "As", "Al", "As", "Al", "As", "As", "As", "As", "Al", "Al", "Al", "Al", "Al", "As", "Al", "As", "As", "As", "Al", "As", "As", "Al", "Al", "Ni", "Ni", "Ni", "Ni", "Ni", "Ni", "Ni", "Ni", "Si", "Si", "Si", "Si", "Si", "Si", "Si", "Si", "Ni", "Ni", "Ni", "Ni", "Ni", "Ni", "Ni", "Ni", "Si", "Si", "Si", "Si", "Si", "Si", "Si", "Si", "Ni", "Ni", "Ni", "Ni", "Ni", "Ni", "Ni", "Ni", "Si", "Si", "Si", "Si", "Si", "Si", "Si", "Si", "Ni", "Ni", "Ni", "Ni", "Ni", "Ni", "Ni", "Ni", "Si", "Si", "Si", "Si", "Si", "Si", "Si", "Si", "Ni", "Ni", "Ni", "Ni"], "cartesian_positions_angstrom": [[-7.393, 6.297, -16.287], [-5.323, 9.134, -16.232], [-3.35, 3.445, -16.254], [-1.345, 6.296, -16.213], [0.416, 2.94, -15.686], [2.393, 5.735, -15.667], [-3.535, 5.68, -15.624], [-1.517, 8.606, -15.577], [-1.969, 2.474, -14.759], [-6.101, 5.398, -14.734], [-3.919, 8.125, -14.58], [-0.231, 5.504, -14.372], [-6.154, 7.652, -14.304], [-4.33, 10.332, -14.191], [-0.143, 7.849, -13.926], [-2.36, 4.672, -13.901], [-4.323, 6.161, -13.53], [1.731, 6.252, -13.54], [-0.255, 3.32, -13.5], [-2.148, 9.251, -13.422], [0.078, 1.002, -13.15], [-2.103, 6.924, -12.728], [-4.165, 4.208, -12.245], [-2.19, 2.622, -12.167], [-5.792, 8.466, -12.145], [0.726, 4.75, -11.98], [-3.788, 9.94, -11.913], [-2.044, 6.962, -10.165], [-5.962, 7.121, -10.053], [-4.052, 5.554, -10.07], [2.023, 7.242, -9.933], [-3.994, 11.471, -9.978], [0.04, 5.766, -9.888], [-2.036, 8.444, -8.114], [-5.98, 8.51, -8.024], [-1.997, 2.92, -7.944], [-3.993, 9.941, -8.05], [-4.064, 4.216, -8.026], [0.048, 4.25, -7.989], [-4.014, 5.676, -6.021], [-2.007, 7.095, -6.021], [-8.028, 5.676, -6.021], [-6.021, 7.095, -6.021], [0.0, 5.676, -6.021], [-2.007, 1.419, -6.021], [-2.007, 8.514, -4.014], [-4.014, 4.257, -4.014], [-6.021, 8.514, -4.014], [-4.014, 9.934, -4.014], [-2.007, 2.838, -4.014], [0.0, 4.257, -4.014], [-4.014, 5.676, -2.007], [-2.007, 7.095, -2.007], [0.0, 0.0, -2.007], [-6.021, 7.095, -2.007], [0.0, 5.676, -2.007], [-2.007, 1.419, -2.007], [-2.007, 8.514, 0.0], [-4.014, 4.257, 0.0], [-6.021, 8.514, 0.0], [-4.014, 9.934, 0.0], [-2.007, 2.838, 0.0], [0.0, 4.257, 0.0], [-4.014, 5.676, 2.007], [-2.007, 7.095, 2.007], [-8.028, 5.676, 2.007], [-6.021, 7.095, 2.007], [0.0, 5.676, 2.007], [-2.007, 1.419, 2.007], [-2.007, 8.514, 4.014], [-4.014, 4.257, 4.014], [2.007, 2.838, 4.014], [-4.014, 9.934, 4.014], [-2.007, 2.838, 4.014], [0.0, 4.257, 4.014], [-4.014, 5.676, 6.021], [-2.007, 7.095, 6.021], [-8.028, 5.676, 6.021], [-6.021, 7.095, 6.021], [0.0, 5.676, 6.021], [-2.007, 1.419, 6.021], [-3.987, 4.255, 8.005], [-4.024, 9.905, 8.018], [-0.015, 4.251, 8.053], [-6.038, 8.514, 8.012], [-1.993, 8.544, 8.017], [-2.004, 2.818, 8.045], [-3.928, 5.719, 9.966], [-0.05, 5.751, 9.992], [-6.027, 6.998, 9.949], [-4.037, 11.272, 10.036], [2.035, 7.069, 10.06], [-2.015, 7.215, 10.076], [-3.755, 4.072, 11.79], [-5.777, 8.026, 12.119], [-4.262, 10.064, 12.23], [-0.158, 4.921, 12.334], [-1.714, 8.13, 12.402], [-2.207, 2.065, 12.462], [0.042, 2.828, 13.339], [1.93, 5.427, 13.357], [-4.168, 5.629, 13.412], [-2.058, 4.19, 13.706], [-2.377, 10.157, 13.728], [-3.841, 8.11, 13.73], [-0.116, 6.857, 13.857], [-6.127, 7.003, 14.136], [-0.244, 0.707, 14.268], [-2.321, 6.461, 14.381], [-4.324, 3.538, 14.406], [1.787, 3.549, 14.582], [-0.811, 3.239, 15.42], [1.281, 6.001, 15.454], [-4.734, 6.018, 15.559], [-2.94, 9.016, 15.616], [-3.013, 2.629, 15.991], [-1.003, 5.513, 16.02], [-6.976, 5.575, 16.07], [-5.016, 8.26, 16.159], [-2.958, 6.948, 16.713], [1.005, 4.06, 16.726], [-5.014, 4.033, 16.701], [-0.993, 1.248, 16.639], [-0.745, 7.446, 17.24], [-4.754, 10.311, 17.206], [-2.772, 4.618, 17.205], [-6.799, 7.457, 17.304], [-4.318, 7.83, 18.324], [-0.334, 5.022, 18.246], [-6.334, 5.021, 18.265], [-2.317, 2.169, 18.217], [-2.077, 8.4, 18.82], [1.931, 5.554, 18.807], [-4.093, 5.536, 18.818], [-0.097, 2.726, 18.831], [-0.07, 6.978, 19.447], [-4.089, 9.823, 19.453], [-2.096, 4.128, 19.435], [-6.105, 6.964, 19.496], [-2.322, 6.429, 19.992], [1.688, 3.598, 20.003], [-4.328, 3.588, 20.019], [-0.33, 0.761, 20.022], [-2.765, 8.877, 21.028], [1.249, 6.039, 21.027], [-4.762, 6.02, 21.036], [-0.764, 3.194, 21.027], [-5.011, 8.323, 21.569], [-1.002, 5.477, 21.564], [-7.014, 5.496, 21.582], [-2.993, 2.66, 21.589], [-3.0, 6.909, 22.204], [1.016, 4.071, 22.211], [-5.007, 4.067, 22.22], [-0.996, 1.236, 22.237], [-0.752, 7.438, 22.738], [-4.768, 10.284, 22.766], [-2.767, 4.619, 22.809], [-6.784, 7.46, 22.781], [-4.341, 7.836, 23.78], [-0.314, 4.994, 23.784], [-6.339, 5.016, 23.794], [-2.309, 2.186, 23.821], [-2.096, 8.38, 24.283], [1.924, 5.552, 24.328], [-4.126, 5.567, 24.349], [-0.039, 2.706, 24.406]]}, "structure_relaxed_in_r2scan": {"lattice_angstrom": [[4.014, 5.676, 0.0], [-8.028, 5.676, 0.0], [-4.767, 0.689, 41.234]], "species": ["Ni", "Ni", "Ni", "Ni", "Si", "Si", "Si", "Si", "Si", "Si", "Si", "Si", "Ni", "Ni", "Ni", "Ni", "Ni", "Ni", "Ni", "Ni", "Al", "Al", "As", "Al", "Al", "As", "As", "As", "As", "Al", "As", "Al", "Al", "Al", "Al", "Al", "As", "As", "As", "Al", "As", "Al", "As", "Al", "As", "Al", "As", "Al", "As", "Al", "As", "Al", "As", "Al", "As", "Al", "As", "Al", "As", "Al", "As", "Al", "As", "Al", "As", "Al", "As", "Al", "As", "Al", "As", "Al", "As", "Al", "As", "Al", "As", "Al", "As", "Al", "As", "As", "As", "As", "Al", "Al", "Al", "Al", "Al", "As", "Al", "As", "As", "As", "Al", "As", "As", "Al", "Al", "Ni", "Ni", "Ni", "Ni", "Ni", "Ni", "Ni", "Ni", "Si", "Si", "Si", "Si", "Si", "Si", "Si", "Si", "Ni", "Ni", "Ni", "Ni", "Ni", "Ni", "Ni", "Ni", "Si", "Si", "Si", "Si", "Si", "Si", "Si", "Si", "Ni", "Ni", "Ni", "Ni", "Ni", "Ni", "Ni", "Ni", "Si", "Si", "Si", "Si", "Si", "Si", "Si", "Si", "Ni", "Ni", "Ni", "Ni", "Ni", "Ni", "Ni", "Ni", "Si", "Si", "Si", "Si", "Si", "Si", "Si", "Si", "Ni", "Ni", "Ni", "Ni"], "cartesian_positions_angstrom": [[-7.374, 6.286, -16.278], [-5.307, 9.105, -16.23], [-3.339, 3.434, -16.249], [-1.343, 6.268, -16.212], [0.426, 2.941, -15.642], [2.401, 5.727, -15.646], [-3.538, 5.675, -15.627], [-1.508, 8.59, -15.584], [-1.97, 2.465, -14.747], [-6.052, 5.403, -14.736], [-3.923, 8.15, -14.59], [-0.176, 5.482, -14.426], [-6.143, 7.641, -14.286], [-4.24, 10.388, -14.229], [-0.142, 7.816, -13.956], [-2.328, 4.701, -13.945], [-4.286, 6.184, -13.538], [1.757, 6.216, -13.524], [-0.261, 3.338, -13.491], [-2.155, 9.235, -13.438], [0.098, 1.024, -13.116], [-2.067, 6.919, -12.738], [-4.163, 4.22, -12.275], [-2.208, 2.615, -12.155], [-5.856, 8.467, -12.116], [0.695, 4.742, -11.928], [-3.823, 9.915, -11.957], [-2.066, 6.973, -10.156], [-5.988, 7.117, -10.031], [-4.072, 5.562, -10.084], [2.008, 7.229, -9.924], [-4.017, 11.452, -9.991], [0.009, 5.777, -9.86], [-2.044, 8.448, -8.115], [-5.99, 8.514, -8.024], [-2.01, 2.919, -7.948], [-4.0, 9.945, -8.046], [-4.073, 4.224, -8.026], [0.038, 4.248, -7.976], [-4.014, 5.676, -6.021], [-2.007, 7.095, -6.021], [-8.028, 5.676, -6.021], [-6.021, 7.095, -6.021], [0.0, 5.676, -6.021], [-2.007, 1.419, -6.021], [-2.007, 8.514, -4.014], [-4.014, 4.257, -4.014], [-6.021, 8.514, -4.014], [-4.014, 9.934, -4.014], [-2.007, 2.838, -4.014], [0.0, 4.257, -4.014], [-4.014, 5.676, -2.007], [-2.007, 7.095, -2.007], [0.0, 0.0, -2.007], [-6.021, 7.095, -2.007], [0.0, 5.676, -2.007], [-2.007, 1.419, -2.007], [-2.007, 8.514, 0.0], [-4.014, 4.257, 0.0], [-6.021, 8.514, 0.0], [-4.014, 9.934, 0.0], [-2.007, 2.838, 0.0], [0.0, 4.257, 0.0], [-4.014, 5.676, 2.007], [-2.007, 7.095, 2.007], [-8.028, 5.676, 2.007], [-6.021, 7.095, 2.007], [0.0, 5.676, 2.007], [-2.007, 1.419, 2.007], [-2.007, 8.514, 4.014], [-4.014, 4.257, 4.014], [2.007, 2.838, 4.014], [-4.014, 9.934, 4.014], [-2.007, 2.838, 4.014], [0.0, 4.257, 4.014], [-4.014, 5.676, 6.021], [-2.007, 7.095, 6.021], [-8.028, 5.676, 6.021], [-6.021, 7.095, 6.021], [0.0, 5.676, 6.021], [-2.007, 1.419, 6.021], [-3.99, 4.268, 8.02], [-4.025, 9.91, 8.007], [-0.013, 4.257, 8.039], [-6.037, 8.518, 8.009], [-1.997, 8.547, 8.025], [-2.005, 2.827, 8.042], [-3.942, 5.747, 9.989], [-0.038, 5.75, 9.99], [-6.042, 7.013, 9.936], [-4.049, 11.287, 10.025], [2.026, 7.092, 10.046], [-2.004, 7.221, 10.082], [-3.759, 4.054, 11.819], [-5.878, 8.099, 12.094], [-4.277, 10.079, 12.201], [-0.093, 4.886, 12.314], [-1.74, 8.124, 12.412], [-2.206, 2.045, 12.48], [0.014, 2.793, 13.339], [1.956, 5.439, 13.365], [-4.18, 5.626, 13.394], [-2.02, 4.233, 13.715], [-2.402, 10.17, 13.669], [-3.885, 8.129, 13.664], [-0.141, 6.832, 13.838], [-6.126, 7.002, 14.121], [-0.251, 0.715, 14.292], [-2.359, 6.497, 14.39], [-4.346, 3.524, 14.398], [1.769, 3.553, 14.586], [-0.801, 3.227, 15.422], [1.282, 5.985, 15.438], [-4.751, 6.015, 15.559], [-2.94, 9.003, 15.541], [-3.019, 2.618, 15.983], [-1.015, 5.498, 16.005], [-6.988, 5.556, 16.05], [-5.018, 8.268, 16.138], [-2.961, 6.946, 16.697], [1.001, 4.067, 16.732], [-5.016, 4.02, 16.681], [-1.009, 1.24, 16.653], [-0.74, 7.428, 17.243], [-4.738, 10.292, 17.209], [-2.773, 4.605, 17.203], [-6.79, 7.44, 17.292], [-4.32, 7.831, 18.29], [-0.35, 5.021, 18.231], [-6.33, 5.016, 18.236], [-2.321, 2.17, 18.211], [-2.067, 8.384, 18.819], [1.941, 5.539, 18.802], [-4.076, 5.525, 18.832], [-0.081, 2.716, 18.824], [-0.061, 6.965, 19.452], [-4.077, 9.808, 19.456], [-2.085, 4.115, 19.446], [-6.09, 6.952, 19.495], [-2.323, 6.427, 20.016], [1.69, 3.593, 20.018], [-4.334, 3.586, 20.034], [-0.326, 0.757, 20.026], [-2.752, 8.861, 21.03], [1.263, 6.024, 21.025], [-4.748, 6.007, 21.045], [-0.75, 3.185, 21.029], [-5.01, 8.321, 21.578], [-0.996, 5.479, 21.571], [-7.013, 5.493, 21.582], [-2.992, 2.653, 21.583], [-3.003, 6.909, 22.228], [1.017, 4.069, 22.225], [-5.012, 4.062, 22.239], [-0.993, 1.232, 22.246], [-0.734, 7.427, 22.775], [-4.749, 10.268, 22.791], [-2.748, 4.604, 22.825], [-6.769, 7.447, 22.802], [-4.345, 7.833, 23.809], [-0.308, 4.998, 23.803], [-6.337, 5.013, 23.809], [-2.308, 2.174, 23.827], [-2.084, 8.377, 24.3], [1.941, 5.54, 24.331], [-4.101, 5.552, 24.355], [-0.032, 2.707, 24.395]]}}, {"contact_face": "(010)", "contact_strains_percent": [4.8, 1.9], "area_angstrom2": 91.1, "formula": "Al52As52Ni50Si48", "electron_barrier_eV": 0.73, "hole_barrier_eV": 1.27, "interface_energy_J_per_m2": 1.49, "k_mesh": [6, 2, 1], "largest_force_eV_per_angstrom": 0.102, "relaxation_settled": true, "thickest_mixed_layer_angstrom": 0.0, "contact_atoms": 98, "contact_atoms_over_3.6_angstrom_from_the_semiconductors": 66, "structure_from_the_learned_potential": {"lattice_angstrom": [[0.0, 5.676, 0.0], [-16.055, 0.0, 0.0], [-1.825, -2.85, 39.262]], "species": ["Si", "Si", "Si", "Si", "Si", "Si", "Ni", "Ni", "Ni", "Ni", "Ni", "Ni", "Si", "Ni", "Ni", "Si", "Si", "Si", "Ni", "Si", "Ni", "Si", "Ni", "Ni", "Ni", "Ni", "Si", "Ni", "Ni", "Ni", "Si", "Ni", "Si", "Si", "Si", "Si", "Ni", "As", "Al", "Al", "Al", "Al", "As", "As", "As", "As", "As", "Al", "As", "As", "Al", "Al", "Al", "Al", "Al", "Al", "Al", "As", "As", "As", "As", "Al", "As", "Al", "As", "Al", "As", "Al", "As", "Al", "As", "Al", "As", "Al", "As", "Al", "As", "Al", "As", "Al", "As", "Al", "As", "Al", "As", "Al", "As", "Al", "As", "Al", "As", "Al", "As", "Al", "As", "Al", "As", "Al", "As", "Al", "As", "Al", "As", "Al", "As", "Al", "As", "Al", "As", "Al", "As", "Al", "As", "Al", "As", "Al", "As", "As", "As", "As", "As", "Al", "Al", "Al", "Al", "Al", "Al", "Al", "As", "As", "Al", "As", "As", "As", "As", "As", "Al", "Al", "Al", "Al", "As", "Ni", "Si", "Si", "Si", "Si", "Ni", "Ni", "Si", "Ni", "Ni", "Ni", "Si", "Ni", "Ni", "Ni", "Si", "Ni", "Si", "Ni", "Si", "Si", "Si", "Ni", "Ni", "Si", "Ni", "Ni", "Ni", "Ni", "Ni", "Ni", "Si", "Si", "Si", "Si", "Si", "Si", "Si", "Si", "Si", "Ni", "Ni", "Ni", "Si", "Si", "Si", "Ni", "Ni", "Ni", "Ni", "Ni", "Ni", "Si", "Si", "Si", "Si", "Si", "Si", "Ni", "Ni", "Ni"], "cartesian_positions_angstrom": [[-1.421, 3.746, -17.292], [-9.411, 5.783, -17.272], [-14.759, 5.742, -17.267], [-4.091, 5.745, -17.25], [-6.7, 3.782, -17.248], [-12.1, 3.795, -17.229], [-8.445, 2.266, -17.284], [-0.464, 1.568, -17.287], [-3.136, 2.262, -17.252], [-11.126, 1.581, -17.231], [-13.815, 2.249, -17.179], [-5.795, 1.583, -17.165], [-12.762, 0.803, -15.762], [-8.391, 4.421, -15.753], [-0.394, 5.124, -15.738], [-4.755, 2.99, -15.678], [-10.109, 2.976, -15.702], [-15.548, 2.936, -15.703], [-3.066, 4.448, -15.631], [-2.172, 0.885, -15.653], [-13.824, 4.385, -15.644], [-7.523, 0.893, -15.633], [-10.998, 5.08, -15.613], [-5.738, 5.098, -15.563], [-13.944, 2.089, -14.366], [-5.825, 1.605, -14.305], [-1.357, 3.695, -14.31], [-11.055, 1.59, -14.26], [-0.54, 1.575, -14.26], [-8.539, 2.284, -14.165], [-12.223, 3.534, -14.164], [-3.16, 2.242, -14.124], [-6.791, 3.714, -14.112], [-9.362, 5.798, -14.031], [-4.124, 5.785, -13.955], [-15.0, 5.665, -13.915], [-12.762, 5.625, -13.631], [-8.377, 4.363, -12.344], [-5.29, 2.464, -12.267], [-10.276, 2.603, -12.241], [-1.942, 2.678, -12.07], [-14.068, 2.624, -12.082], [-15.967, 4.274, -12.051], [-3.849, 4.395, -11.956], [-12.163, 4.216, -11.782], [-6.025, 1.427, -10.131], [-10.013, 1.423, -10.082], [-8.042, 5.645, -10.154], [-14.089, 1.375, -9.986], [-1.992, 1.418, -9.983], [-0.014, 5.649, -10.007], [-4.024, 5.711, -9.922], [-12.036, 5.74, -9.911], [-6.038, 2.823, -8.053], [-10.01, 2.836, -8.04], [-14.054, 2.84, -8.013], [-1.993, 2.854, -7.988], [-8.013, 4.277, -8.095], [-16.057, 4.247, -8.016], [-4.022, 4.226, -8.004], [-12.028, 4.229, -8.0], [-12.041, 0.0, -6.021], [-14.048, 1.419, -6.021], [-8.028, 0.0, -6.021], [-10.034, 1.419, -6.021], [-4.014, 0.0, -6.021], [-6.021, 1.419, -6.021], [0.0, 0.0, -6.021], [-2.007, 1.419, -6.021], [-10.034, 2.838, -4.014], [-12.041, 4.257, -4.014], [-6.021, 2.838, -4.014], [-8.028, 4.257, -4.014], [-2.007, 2.838, -4.014], [-4.014, 4.257, -4.014], [-14.048, 2.838, -4.014], [0.0, 4.257, -4.014], [-8.028, 0.0, -2.007], [-10.034, 1.419, -2.007], [-4.014, 0.0, -2.007], [-6.021, 1.419, -2.007], [0.0, 0.0, -2.007], [-2.007, 1.419, -2.007], [-12.041, 0.0, -2.007], [-14.048, 1.419, -2.007], [-6.021, 2.838, 0.0], [-8.028, 4.257, 0.0], [-2.007, 2.838, 0.0], [-4.014, 4.257, 0.0], [-14.048, 2.838, 0.0], [0.0, 4.257, 0.0], [-10.034, 2.838, 0.0], [-12.041, 4.257, 0.0], [-4.014, 0.0, 2.007], [-6.021, 1.419, 2.007], [0.0, 0.0, 2.007], [-2.007, 1.419, 2.007], [-12.041, 0.0, 2.007], [-14.048, 1.419, 2.007], [-8.028, 0.0, 2.007], [-10.034, 1.419, 2.007], [-2.007, 2.838, 4.014], [-4.014, 4.257, 4.014], [-14.048, 2.838, 4.014], [0.0, 4.257, 4.014], [-10.034, 2.838, 4.014], [-12.041, 4.257, 4.014], [-6.021, 2.838, 4.014], [-8.028, 4.257, 4.014], [0.0, 0.0, 6.021], [-2.007, 1.419, 6.021], [-12.041, 0.0, 6.021], [-14.048, 1.419, 6.021], [-8.028, 0.0, 6.021], [-10.034, 1.419, 6.021], [-4.014, 0.0, 6.021], [-6.021, 1.419, 6.021], [-4.028, 4.226, 7.997], [-12.033, 4.224, 8.002], [-16.051, 4.247, 8.014], [-8.042, 4.276, 8.094], [-14.062, 2.851, 7.992], [-2.0, 2.84, 8.012], [-6.047, 2.834, 8.041], [-10.017, 2.823, 8.053], [-4.016, 5.739, 9.903], [-12.031, 5.712, 9.916], [-16.042, 5.646, 10.008], [-1.964, 1.374, 9.981], [-14.063, 1.416, 9.988], [-8.012, 5.642, 10.155], [-6.04, 1.419, 10.082], [-10.027, 1.424, 10.129], [-3.892, 4.221, 11.779], [-12.189, 4.4, 11.952], [-0.086, 4.266, 12.047], [-1.99, 2.627, 12.073], [-14.096, 2.694, 12.068], [-5.772, 2.603, 12.236], [-10.773, 2.453, 12.264], [-7.672, 4.36, 12.348], [-3.284, 5.623, 13.631], [-1.043, 5.655, 13.914], [-11.918, 5.775, 13.956], [-6.675, 5.795, 14.027], [-9.257, 3.704, 14.11], [-12.877, 2.233, 14.124], [-7.503, 2.28, 14.156], [-3.819, 3.53, 14.162], [-15.502, 1.565, 14.27], [-4.982, 1.586, 14.253], [-10.217, 1.601, 14.302], [-14.679, 3.68, 14.32], [-2.1, 2.083, 14.357], [-10.302, 5.089, 15.561], [-5.042, 5.071, 15.613], [-8.517, 0.887, 15.627], [-2.218, 4.379, 15.64], [-13.868, 0.874, 15.651], [-12.972, 4.438, 15.635], [-5.934, 2.967, 15.694], [-0.498, 2.928, 15.703], [-11.285, 2.98, 15.679], [-15.649, 5.112, 15.738], [-7.65, 4.413, 15.746], [-3.279, 0.799, 15.761], [-10.24, 1.575, 17.162], [-2.226, 2.243, 17.18], [-4.914, 1.573, 17.225], [-12.903, 2.252, 17.253], [-15.576, 1.557, 17.281], [-7.595, 2.258, 17.28], [-3.944, 3.785, 17.227], [-9.34, 3.775, 17.246], [-1.282, 5.735, 17.264], [-11.944, 5.739, 17.249], [-6.629, 5.775, 17.265], [-14.621, 3.734, 17.29], [-0.553, 2.909, 18.83], [-5.886, 2.932, 18.815], [-11.211, 2.886, 18.834], [-12.943, 4.398, 18.854], [-2.279, 4.392, 18.865], [-7.635, 4.408, 18.793], [-13.893, 0.891, 18.835], [-3.215, 0.922, 18.824], [-8.602, 0.909, 18.831], [-15.643, 5.092, 18.821], [-4.947, 5.105, 18.85], [-10.303, 5.097, 18.879], [-15.586, 1.553, 20.393], [-4.922, 1.561, 20.401], [-10.228, 1.568, 20.465], [-14.653, 3.76, 20.434], [-3.975, 3.73, 20.422], [-9.262, 3.744, 20.428], [-1.256, 5.748, 20.429], [-6.651, 5.724, 20.425], [-11.98, 5.77, 20.443], [-2.226, 2.255, 20.436], [-7.561, 2.259, 20.383], [-12.922, 2.266, 20.407]]}, "structure_relaxed_in_r2scan": {"lattice_angstrom": [[0.0, 5.676, 0.0], [-16.055, 0.0, 0.0], [-1.819, -2.844, 39.306]], "species": ["Si", "Si", "Si", "Si", "Si", "Si", "Ni", "Ni", "Ni", "Ni", "Ni", "Ni", "Si", "Ni", "Ni", "Si", "Si", "Si", "Ni", "Si", "Ni", "Si", "Ni", "Ni", "Ni", "Ni", "Si", "Ni", "Ni", "Ni", "Si", "Ni", "Si", "Si", "Si", "Si", "Ni", "As", "Al", "Al", "Al", "Al", "As", "As", "As", "As", "As", "Al", "As", "As", "Al", "Al", "Al", "Al", "Al", "Al", "Al", "As", "As", "As", "As", "Al", "As", "Al", "As", "Al", "As", "Al", "As", "Al", "As", "Al", "As", "Al", "As", "Al", "As", "Al", "As", "Al", "As", "Al", "As", "Al", "As", "Al", "As", "Al", "As", "Al", "As", "Al", "As", "Al", "As", "Al", "As", "Al", "As", "Al", "As", "Al", "As", "Al", "As", "Al", "As", "Al", "As", "Al", "As", "Al", "As", "Al", "As", "Al", "As", "As", "As", "As", "As", "Al", "Al", "Al", "Al", "Al", "Al", "Al", "As", "As", "Al", "As", "As", "As", "As", "As", "Al", "Al", "Al", "Al", "As", "Ni", "Si", "Si", "Si", "Si", "Ni", "Ni", "Si", "Ni", "Ni", "Ni", "Si", "Ni", "Ni", "Ni", "Si", "Ni", "Si", "Ni", "Si", "Si", "Si", "Ni", "Ni", "Si", "Ni", "Ni", "Ni", "Ni", "Ni", "Ni", "Si", "Si", "Si", "Si", "Si", "Si", "Si", "Si", "Si", "Ni", "Ni", "Ni", "Si", "Si", "Si", "Ni", "Ni", "Ni", "Ni", "Ni", "Ni", "Si", "Si", "Si", "Si", "Si", "Si", "Ni", "Ni", "Ni"], "cartesian_positions_angstrom": [[-1.428, 3.761, -17.304], [-9.434, 5.773, -17.286], [-14.761, 5.726, -17.278], [-4.104, 5.709, -17.262], [-6.693, 3.8, -17.273], [-12.11, 3.812, -17.248], [-8.45, 2.252, -17.326], [-0.465, 1.575, -17.299], [-3.134, 2.239, -17.266], [-11.138, 1.585, -17.254], [-13.822, 2.242, -17.198], [-5.8, 1.585, -17.178], [-12.754, 0.809, -15.753], [-8.398, 4.415, -15.771], [-0.389, 5.117, -15.745], [-4.756, 2.979, -15.675], [-10.118, 2.965, -15.722], [-15.526, 2.941, -15.719], [-3.07, 4.428, -15.629], [-2.164, 0.866, -15.64], [-13.82, 4.381, -15.642], [-7.516, 0.897, -15.64], [-11.0, 5.077, -15.611], [-5.739, 5.092, -15.562], [-13.923, 2.082, -14.334], [-5.822, 1.615, -14.307], [-1.357, 3.646, -14.34], [-11.059, 1.583, -14.255], [-0.488, 1.576, -14.328], [-8.568, 2.267, -14.188], [-12.196, 3.523, -14.199], [-3.136, 2.208, -14.13], [-6.823, 3.694, -14.143], [-9.362, 5.791, -14.05], [-4.132, 5.784, -13.957], [-15.032, 5.645, -13.906], [-12.789, 5.585, -13.646], [-8.379, 4.39, -12.354], [-5.24, 2.436, -12.267], [-10.268, 2.635, -12.238], [-1.99, 2.762, -12.041], [-14.089, 2.64, -12.055], [-15.975, 4.249, -12.003], [-3.893, 4.435, -11.943], [-12.176, 4.198, -11.774], [-6.025, 1.449, -10.123], [-10.011, 1.421, -10.089], [-8.031, 5.648, -10.152], [-14.076, 1.367, -9.971], [-1.996, 1.426, -9.984], [-0.013, 5.653, -9.993], [-4.027, 5.724, -9.911], [-12.028, 5.727, -9.918], [-6.037, 2.831, -8.06], [-10.005, 2.831, -8.058], [-14.053, 2.84, -8.024], [-1.995, 2.853, -8.004], [-8.014, 4.282, -8.08], [-16.058, 4.248, -7.998], [-4.022, 4.232, -7.991], [-12.023, 4.23, -7.986], [-12.041, 0.0, -6.021], [-14.048, 1.419, -6.021], [-8.028, 0.0, -6.021], [-10.034, 1.419, -6.021], [-4.014, 0.0, -6.021], [-6.021, 1.419, -6.021], [0.0, 0.0, -6.021], [-2.007, 1.419, -6.021], [-10.034, 2.838, -4.014], [-12.041, 4.257, -4.014], [-6.021, 2.838, -4.014], [-8.028, 4.257, -4.014], [-2.007, 2.838, -4.014], [-4.014, 4.257, -4.014], [-14.048, 2.838, -4.014], [0.0, 4.257, -4.014], [-8.028, 0.0, -2.007], [-10.034, 1.419, -2.007], [-4.014, 0.0, -2.007], [-6.021, 1.419, -2.007], [0.0, 0.0, -2.007], [-2.007, 1.419, -2.007], [-12.041, 0.0, -2.007], [-14.048, 1.419, -2.007], [-6.021, 2.838, 0.0], [-8.028, 4.257, 0.0], [-2.007, 2.838, 0.0], [-4.014, 4.257, 0.0], [-14.048, 2.838, 0.0], [0.0, 4.257, 0.0], [-10.034, 2.838, 0.0], [-12.041, 4.257, 0.0], [-4.014, 0.0, 2.007], [-6.021, 1.419, 2.007], [0.0, 0.0, 2.007], [-2.007, 1.419, 2.007], [-12.041, 0.0, 2.007], [-14.048, 1.419, 2.007], [-8.028, 0.0, 2.007], [-10.034, 1.419, 2.007], [-2.007, 2.838, 4.014], [-4.014, 4.257, 4.014], [-14.048, 2.838, 4.014], [0.0, 4.257, 4.014], [-10.034, 2.838, 4.014], [-12.041, 4.257, 4.014], [-6.021, 2.838, 4.014], [-8.028, 4.257, 4.014], [0.0, 0.0, 6.021], [-2.007, 1.419, 6.021], [-12.041, 0.0, 6.021], [-14.048, 1.419, 6.021], [-8.028, 0.0, 6.021], [-10.034, 1.419, 6.021], [-4.014, 0.0, 6.021], [-6.021, 1.419, 6.021], [-4.032, 4.23, 7.984], [-12.033, 4.232, 7.989], [-16.051, 4.248, 7.995], [-8.04, 4.283, 8.078], [-14.06, 2.854, 8.002], [-2.001, 2.842, 8.02], [-6.049, 2.832, 8.055], [-10.017, 2.834, 8.056], [-4.026, 5.727, 9.912], [-12.025, 5.73, 9.904], [-16.041, 5.653, 9.988], [-1.979, 1.365, 9.962], [-14.057, 1.428, 9.983], [-8.024, 5.649, 10.147], [-6.043, 1.42, 10.084], [-10.027, 1.453, 10.117], [-3.875, 4.193, 11.763], [-12.152, 4.441, 11.934], [-0.078, 4.246, 11.991], [-1.963, 2.638, 12.042], [-14.054, 2.775, 12.031], [-5.784, 2.634, 12.229], [-10.818, 2.433, 12.261], [-7.672, 4.387, 12.343], [-3.258, 5.578, 13.634], [-1.013, 5.635, 13.894], [-11.913, 5.778, 13.95], [-6.685, 5.785, 14.037], [-9.223, 3.689, 14.13], [-12.906, 2.201, 14.119], [-7.479, 2.261, 14.18], [-3.851, 3.517, 14.186], [-15.559, 1.565, 14.323], [-4.988, 1.577, 14.241], [-10.22, 1.608, 14.295], [-14.682, 3.631, 14.34], [-2.123, 2.075, 14.32], [-10.305, 5.086, 15.55], [-5.046, 5.072, 15.598], [-8.529, 0.889, 15.629], [-2.227, 4.374, 15.628], [-13.878, 0.856, 15.628], [-12.971, 4.419, 15.625], [-5.926, 2.959, 15.709], [-0.523, 2.934, 15.705], [-11.286, 2.972, 15.663], [-15.656, 5.108, 15.733], [-7.648, 4.408, 15.758], [-3.292, 0.803, 15.74], [-10.243, 1.579, 17.168], [-2.225, 2.235, 17.184], [-4.908, 1.579, 17.241], [-12.91, 2.231, 17.254], [-15.581, 1.567, 17.284], [-7.595, 2.246, 17.311], [-3.936, 3.805, 17.233], [-9.351, 3.794, 17.261], [-1.287, 5.72, 17.263], [-11.937, 5.704, 17.252], [-6.611, 5.767, 17.272], [-14.618, 3.75, 17.292], [-0.568, 2.907, 18.829], [-5.872, 2.935, 18.822], [-11.227, 2.88, 18.836], [-12.96, 4.404, 18.88], [-2.284, 4.404, 18.904], [-7.632, 4.415, 18.802], [-13.908, 0.889, 18.827], [-3.21, 0.924, 18.835], [-8.616, 0.901, 18.843], [-15.653, 5.081, 18.84], [-4.946, 5.096, 18.886], [-10.314, 5.091, 18.936], [-15.582, 1.566, 20.386], [-4.904, 1.566, 20.408], [-10.231, 1.576, 20.49], [-14.655, 3.764, 20.456], [-3.958, 3.728, 20.464], [-9.246, 3.738, 20.45], [-1.242, 5.746, 20.46], [-6.636, 5.717, 20.457], [-11.993, 5.772, 20.469], [-2.213, 2.244, 20.449], [-7.548, 2.252, 20.358], [-12.92, 2.258, 20.403]]}}], "notes_on_the_results": {"notes": ["the search could add or remove atoms at the chemical potentials given, as if from a reservoir, and the interface energy includes what that gained; had the two crystals been their only source, with pure elements left over, the same cells would give 1.70 J/m², or less if those elements reacted in turn"]}, "run_times": ["structure search with the learned potential PET-MAD, 5 runs (151 to 216 atoms): 636 to 1,055 s each on 16 vCPUs (AMD EPYC, Intel Xeon).", "r²SCAN relaxation in our DFT code, 4 runs (154 to 216 atoms): 157 to 296 s each on 16 vCPUs (AMD EPYC).", "r²SCAN single point in our DFT code (154 atoms): 1,045 s on 16 vCPUs (Intel Xeon).", "r²SCAN single point in our DFT code, 2 runs (202 to 216 atoms): 225 to 246 s each on 60 vCPUs (Intel Xeon).", "r²SCAN single point in our DFT code (167 atoms): 383 s on 16 vCPUs (AMD EPYC)."]}